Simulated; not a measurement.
{"formula": "InGeTe3", "space_group": "P-31m", "property": "point defect", "of": {"defect": "interstitial H"}, "method": {"name": "DD-RSH-CAM supercell at one k-point, with the atoms held where r²SCAN+rVV10 left them after a search in PBEsol, and corrected for its size", "program": "VASP 6.6.1, with our DFT code for the band gap and the permittivities, and pydefect 0.10.1 for the correction", "known_error": "Hydrogen's levels were 0.13 eV from measured ones on average in eight semiconductors."}, "notes": ["Charges from +1 to −1 were calculated, in a supercell of 50 atoms whose images lie 10.2 Å apart. There, at one mean-value k-point, away from Γ, VASP relaxed twelve defect structures with PBEsol, and then, with r²SCAN+rVV10, the best at each charge that the defect held. A relaxation stops, often at its first step in the second functional, once it is predicted to gain under 4 meV more in the first or 8 meV in the second, and that gain is counted. One that runs out of steps may have up to 50 meV left. The size correction (after Kumagai and Oba) uses a static permittivity of 10 to 22 by axis.", "Only its likeliest places were calculated, so a lower one may have been missed. Only the nearest neighbours are listed, so longer bonds may be left out.", "The remaining notes are on the crystal's structure and ground state.", "Without spin–orbit coupling, a narrow gap in r²SCAN+rVV10 of a compound of Sb, Te, Hg or Tl can be too wide as well as too narrow.", "With spin–orbit coupling a gap in r²SCAN+rVV10 is usually too narrow, so it needn't be nearer the real one than the gap without."], "values": {"host_band_gap_eV": 1.12, "stable_charges": [1, -1], "transition_levels": [{"charges": "+1/-1", "above_valence_band_eV": 0.95, "below_conduction_band_eV": 0.17}]}, "structure": {"cell": {"a": 7.145, "c": 7.215}, "sites": [["In", "2c", "1/3", "2/3", 0], ["Ge", "2e", 0, 0, 0.1667], ["Te", "6k", 0.3468, 0, 0.2639]], "relaxed_in": "r²SCAN+rVV10", "starting_structure": "a calculated one, made by putting other elements into a structure from the Materials Project or the Crystallography Open Database and relaxing it with the learned potential PET-OMat"}, "ground_state": {"method": "r²SCAN+rVV10", "program": "our DFT code", "energy_above_hull_meV_per_atom": 0, "magnetic_order": "none"}, "notes_on_the_results": {"notes": ["VASP then ran DD-RSH-CAM on three of the defect's structures and on the perfect cell, with the atoms held. Those are the states that were stable in r²SCAN or might become so, and the hybrid hasn't tested any other charge. The valence-band top is the perfect cell's highest level, moved by r²SCAN's step from its k-point to the true top, and the gap of 1.1 eV is DD-RSH-CAM's by our DFT code. These values leave out spin–orbit coupling, which narrows the ground state's gap by 0.24 eV. DD-RSH-CAM's share of exact exchange falls from 100% at short range to 8% at long range, which is the inverse of the crystal's electronic permittivity, and is half way between at 0.4 Å.", "As the Fermi level rises through the gap, the defect's charge goes from +1 to −1. (+1/−1) lies 0.95 eV above the valence-band top and 0.17 eV below the conduction-band bottom. It takes more than one electron at once (negative U), and there the charge 0 lies 0.16 eV higher by a hydrogen-like estimate.", "Counting from the valence-band top, the study from r²SCAN+rVV10's energies, in HSE06's gap of 1.1 eV, has (+1/−1) at 0.89 eV. That puts (+1/−1) 0.16 eV below HSE06's conduction-band bottom.", "At a charge of +1, it has 1 Te at 1.72 Å. At a charge of −1, it has 1 Ge at 1.57 Å, and one Ge atom has moved 0.7 Å towards it."]}, "run_times": {"this_property": ["Our DFT code, r²SCAN DFPT permittivity and Born charges with their ground state (10 atoms, 81 k-points, further k-points of its own for the field's response): 45 s on 16 vCPUs (AMD EPYC).", "Our DFT code, RPA@r²SCAN dielectric matrix at one q-point with its ground state (10 atoms, 3 k-points, 1,331 empty bands, 150 eV screening cutoff): 37 s on 16 vCPUs (AMD EPYC).", "Our DFT code, DD-RSH-CAM single point (10 atoms, 4×4×4 k-mesh): 73 s on 16 vCPUs (AMD EPYC).", "Our DFT code, DD-RSH-CAM's screened stand-in single point with band energies (10 atoms, 4×4×4 k-mesh, bands at 6 k-points): 3.0 min on 16 vCPUs (AMD EPYC).", "Our DFT code, r²SCAN single point, 2 runs (10 atoms): 10 s (4×4×4 k-mesh) and 15 s (150 k-points) on 4 vCPUs (AMD EPYC).", "Our DFT code, r²SCAN single point with band energies (10 atoms, 81 k-points, bands at 65 k-points): 20 s on 16 vCPUs (Intel Xeon).", "Our DFT code, r²SCAN single point with band energies, 4 runs (10 atoms): from 11 s (4×4×4 k-mesh, bands at 4 k-points) to 24 s (81 k-points, bands at 54 k-points) on 4 vCPUs (AMD EPYC), summing to 68 s.", "Our DFT code, HSE06 single point with band energies (10 atoms, 4×4×4 k-mesh, bands at 5 k-points): 2.1 min on 16 vCPUs (AMD EPYC).", "Our DFT code, r²SCAN DFPT Γ-point phonons, permittivity and Born charges with their ground state (10 atoms, 81 k-points, further k-points of its own for the field's response): 75 s on 16 vCPUs (AMD EPYC).", "pydefect, finite-size charge corrections, 14 runs: 2 to 3 s each on 4 vCPUs, summing to 29 s.", "Its runs, timed or not, include those on the perfect crystal, and the semilocal search for the defect's structures."]}}